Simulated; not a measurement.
{"formula": "Ba2Lu2O5", "space_group": "Ima2", "property": "surface energy and band edges", "of": {"face": "(1 0 1)", "terminations": ["half a plane of Lu, with BaO2 at 0.67 Å beneath it as cut", "half a plane of Lu, with Ba at 0.58 Å beneath it as cut"]}, "method": {"name": "r²SCAN on a slab", "program": "dft"}, "notes": ["The cut leaves half of one plane on each side, and a face that ends in a whole plane can have very different values.", "The cut breaks 14.4 Ba–O (2.79 to 3.29 Å) and 7.2 Lu–O (2.10 to 2.31 Å) bonds per nm², for the two new faces together.", "The slab's two sides differ, so its energy and stress are their means, and any pair of numbers is in the order of the terminations.", "The slab is bare and stoichiometric. A learned potential (PET-OMat) chose its cut.", "The remaining notes are on the crystal's structure and ground state.", "The gap in r²SCAN is typically 20 to 30% too narrow, by our tests."], "caution": "Some of these results are doubtful; see the notes after them.", "values": {"mean_surface_energy_J_per_m2": null, "ionisation_energy_eV": null, "electron_affinity_eV": null}, "structure": {"cell": {"a": 16.55, "b": 6.312, "c": 6.132}, "sites": [["Ba", "8c", 0.1071, 0.0222, 0], ["Lu", "4a", 0, 0, 0.4933], ["Lu", "4b", 0.25, 0.5691, 0.0316], ["O", "4b", 0.25, 0.6412, 0.3651], ["O", "8c", 0.0113, 0.7456, 0.2461], ["O", "8c", 0.1373, 0.0642, 0.4721]], "relaxed_in": "r²SCAN", "starting_structure": "a calculated one from the Open Quantum Materials Database", "slab": {"atoms": 108, "thickness_A": 17.3, "surface_cell": {"a": 9.37, "b": 12.62, "gamma": 70.3}}}, "ground_state": {"method": "r²SCAN", "program": "dft", "energy_above_hull_meV_per_atom": 36, "magnetic_order": "none"}, "notes_on_the_results": {"notes": ["As cut, the slab has an electric field inside, from a polar cut or from charge that passes between its sides, and it wasn't relaxed. Another termination of this face needn't have one. Such a field tilts a slab's levels, and makes its energy depend on its thickness. So its figures are unreliable, and none is given as a value.", "The remaining notes are on the crystal's structure and ground state.", "Another structure of this formula, one built by analogy in space group Pbam, lies 6 meV per atom below the crystal."], "on_the_method": {"known_error": "None applies, since it gives no value."}}, "run_times": {"this_property": ["The learned potential PET-OMat, first guess at the structure, which DFT may not use (18 atoms): 13 s on 4 vCPUs (AMD EPYC).", "The learned potential PET-OMat, screening and relaxations of candidate slabs, 5 runs (at most 128 atoms): from 1.7 min (1 face) to 4.7 min (12 faces) on 16 vCPUs, summing to 15 min.", "r²SCAN single point, 22 runs: from 21 s (36 atoms, 30 k-points) to 21 min (90 atoms, 42 k-points, cell with vacuum) on 16 vCPUs, summing to 81 min.", "r²SCAN single point, 3 runs (18 atoms): from 24 s (54 k-points) to 38 s (48 k-points) on 4 vCPUs (AMD EPYC), summing to 96 s.", "r²SCAN single point, 2 runs: 46 s (18 atoms, 63 k-points) and 67 s (36 atoms, 30 k-points) on 4 vCPUs (Intel Xeon 6975P-C).", "r²SCAN single point (18 atoms, 735 k-points): 5 s on one H100 GPU.", "r²SCAN relaxation in a fixed cell, 2 runs (4 k-points, cell with vacuum, 6 steps): 76 s (72 atoms) and 1.9 min (108 atoms) on 16 vCPUs (AMD EPYC).", "r²SCAN single point with band energies (108 atoms, 6 k-points, bands at 14 k-points, cell with vacuum): 3.7 min on 16 vCPUs (AMD EPYC).", "r²SCAN single point with band energies, 2 runs (18 atoms, 32 k-points, bands at 1 k-point): 14 to 19 s each on 4 vCPUs.", "HSE06 single point, 2 runs: 28 s (18 atoms, 32 k-points) and 2.1 min (72 atoms, 2 k-points, cell with vacuum) on 16 vCPUs (AMD EPYC).", "Together these used 28 vCPU-hours and 5 s of an H100.", "These runs were for 8 cuts of its faces together."]}}